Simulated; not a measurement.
{"formula": "Pd(NO3)2", "space_group": "P2_1/c", "property": "point defect", "of": {"defect": "Cl on O's site", "site": ["O", "4e", 0.031, 0.1935, 0.2099]}, "method": {"name": "r²SCAN+rVV10 supercell at one k-point, searched from several starting structures in PBEsol, relaxed in VASP, given its energies by single points in our DFT code, corrected for its size, and set against HSE06's band edges", "program": "VASP 6.6.1 for the supercells' structures, with our DFT code for their energies, our DFT code for the band edges and the permittivity, and pydefect 0.10.1 for the correction", "known_error": "Twenty donors' levels were 0.15 eV from measured ones on average, but the seven deeper than 0.1 eV were 0.4 off and the worst 1.4; formation energies were 0.5 eV off for Schottky and Frenkel pairs, nearly all in halides, and a like calculation of neutral oxygen vacancies was 0.8 eV off. All those tests but the oxygen vacancies' had VASP's energies for the supercells, and not our DFT code's. The cells weren't relaxed again in our DFT code, which would usually change the energies only slightly. A capture's relaxation and emission peak are more sensitive to that."}, "notes": ["Charges from +1 to −1 were calculated, in a supercell of 72 atoms whose images lie 10.1 Å apart. There, at one mean-value k-point, away from Γ, VASP relaxed 13 defect structures with PBEsol, and then, with r²SCAN+rVV10, the best at each charge that the defect held. A relaxation stops, often at its first step in the second functional, once it is predicted to gain under 4 meV more in the first or 8 meV in the second, and that gain is counted. One that runs out of steps may have up to 50 meV left. The size correction (after Kumagai and Oba) uses a static permittivity of 3.7 to 6.5 by axis. Of three sites it is on the one that is lowest at a charge of +1, by 0.27 and 0.28 eV in PBEsol. Its other charges were started only there, and on another site its levels may differ.", "The remaining notes are on the crystal's structure and ground state.", "In our tests on compounds of Rh, Ir, Pd, Pt or Au with oxygen or a halogen, the gap in r²SCAN+rVV10 was typically 30 to 50% narrower than HSE06's, which may itself be too wide."], "caution": "Some of these results are doubtful; see the notes after them.", "values": {"host_band_gap_eV": 3.54, "stable_charges": [1, 0, -1], "transition_levels": [{"charges": "+1/0", "above_valence_band_eV": 0.93, "below_conduction_band_eV": 2.61}, {"charges": "0/-1", "above_valence_band_eV": 2.31, "below_conduction_band_eV": 1.23}], "formation_energy_with_fermi_level_at_valence_band_top_eV": {"+1": 1.79, "0": 2.71, "-1": 5.02}, "formation_energy_with_fermi_level_in_mid_gap_eV": 2.71, "growth_for_these_energies": {"chemical_potentials_from_elements_at_0_K_eV": {"Cl": -1.2, "O": 0.0}, "in_equilibrium_with": ["Cl₂ gas at 1000 K and 1 bar", "solid PdO₂ (structure by analogy)"]}, "unpaired_electrons": {"+1": 0, "0": 1, "-1": 0}, "capture_of_a_carrier": {"charge_before": -1, "captures": "hole", "zero_phonon_line_eV": 2.31, "relaxation_energy_eV": null, "mean_phonon_energy_meV": null, "huang_rhys_factor": null, "classical_barrier_to_nonradiative_capture_eV": null, "emission_peak_if_radiative_eV": null, "emission_width_at_300_K_eV": null}}, "structure": {"cell": {"a": 4.61, "b": 5.93, "c": 8.138, "beta": 108.53}, "sites": [["Pd", "2a", 0, 0, 0], ["N", "4e", 0.2939, 0.1848, 0.328], ["O", "4e", 0.031, 0.1935, 0.2099], ["O", "4e", 0.3315, 0.1919, 0.9614], ["O", "4e", 0.5015, 0.0684, 0.3171]], "relaxed_in": "r²SCAN+rVV10", "starting_structure": "a calculated one from the Materials Project"}, "ground_state": {"method": "r²SCAN+rVV10", "program": "our DFT code", "energy_above_hull_meV_per_atom": 0, "magnetic_order": "none"}, "notes_on_the_results": {"notes": ["Aligned by the mean electrostatic potential, HSE06's valence-band top lies 0.97 eV below r²SCAN+rVV10's, and its conduction-band bottom 0.77 eV above r²SCAN+rVV10's, whose gap is 1.79 eV with the supercell's settings. Unless it is said below, a deep level stays put while those edges move, so its depth changes by that edge's shift.", "The formation energies and levels are from single points in our DFT code with r²SCAN+rVV10, at the same k-point, on the structures that VASP relaxed: the perfect cell's and the defect's at charges of +1, 0 and −1. The elements' energies are our DFT code's too, as the chemical potentials are. The structures, the spins, the orbitals that decide which states count and the relaxation that follows a capture are VASP's. So are r²SCAN's own gap and band edges above, and the energy by which the perfect crystal traps a carrier, which therefore compares only roughly with the energies here.", "At a charge of +1, it has 1 N at 1.91 Å and 1 Pd at 2.21 Å, where O had 1 N at 1.29 Å and 1 Pd at 2.02 Å, and lies 0.3 Å off the site. At a charge of 0, with one unpaired electron and 83% of the atoms' spin on one N, one Cl and two O, it has 1 Pd at 2.21 Å and 1 N at 2.32 Å, where O had 1 N at 1.29 Å and 1 Pd at 2.02 Å, and lies 0.4 Å off the site, and one N atom has moved 0.7 Å away from the defect's site. At a charge of −1, it has 1 Pd at 2.22 Å and 1 N at 2.61 Å, where O had 1 N at 1.29 Å and 1 Pd at 2.02 Å, and lies 0.4 Å off the site, and one N atom has moved 1.0 Å away from the defect's site.", "By these energies the crystal can't form from N₂ and O₂ at 1000 K and 1 bar (−1.03 eV for N and −1.10 eV for O), so the growth that needs the least of those gases is taken, whether or not it is the best.", "At a charge of −1 the defect can capture a hole from the valence-band top, which frees 2.31 eV. The energy that the atoms then give to phonons is uncertain, since before they move the captured carrier may lie partly in a band, so it isn't given, and nor is what follows from it. Any error in HSE06's gap passes into these energies. The hole is taken from its band's edge, though by this method it first traps itself in this crystal, by 0.16 eV, which would lower the zero-phonon line by as much.", "The supercell's shape and volume were held, and the strain around this Cl reaches its images, so the formation energies may be too high or too low.", "The level (+1/0) lies inside r²SCAN's own valence band, and would leave the gap if it moved with that edge to HSE06's. Only the nearest neighbours are listed, so longer bonds may be left out. In such a compound of Pd, HSE06's gap may be too wide as well as too narrow, and the levels' depths err with it. The edges' error also passes into the formation energies of charged states, and of those with a shallow or localised carrier."]}, "run_times": {"this_property": ["Our DFT code, r²SCAN single point (18 atoms, 54 k-points): 7 s on 4 vCPUs (AMD EPYC).", "Our DFT code, r²SCAN single point (18 atoms, 200 k-points): 8 s on 16 vCPUs (AMD EPYC).", "Our DFT code, r²SCAN single point with band energies (18 atoms, 54 k-points, bands at 101 k-points): 7 s on 16 vCPUs (AMD EPYC).", "Our DFT code, r²SCAN single point with band energies, 2 runs (18 atoms): 6 s (54 k-points, bands at 11 k-points) and 11 s (96 k-points, bands at 4 k-points) on 4 vCPUs (AMD EPYC).", "Our DFT code, HSE06 single point with band energies (18 atoms, 54 k-points, bands at 1 k-point): 55 s on 16 vCPUs (AMD EPYC).", "Our DFT code, r²SCAN DFPT Γ-point phonons, permittivity and Born charges with their ground state (18 atoms, 72 k-points, further k-points of its own for the field's response): 49 s on 16 vCPUs (AMD EPYC).", "pydefect, finite-size charge corrections, 13 runs: 2 to 3 s each on 4 vCPUs (AMD EPYC), summing to 30 s.", "Our DFT code, r²SCAN+rVV10 single point, 4 runs (72 atoms, 1 k-point): from 17 s (charged cell) to 38 s (spin-polarised) on 4 vCPUs (Intel Xeon), summing to 98 s.", "Our DFT code, r²SCAN+rVV10 single point with band energies (18 atoms, 96 k-points, bands at 4 k-points): 14 s on 4 vCPUs (Intel Xeon).", "Its runs, timed or not, include those on the perfect crystal, and any on an element, but not those behind its hull of competing phases."]}}